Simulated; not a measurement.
{"material": "amorphous SiO₂/largely crystalline HfO₂ with an oxide layer of 75% Ga and 25% Sm", "family": "dipole layers between amorphous silica and largely crystalline hafnia", "design": {"dopant": "Ga", "codopant": "Sm", "share": 25}, "added_cations_1e14_per_cm2": {"Ga": 5.44, "Sm": 1.81}, "method": "Learned potentials made this structure. NEP89 quenched the two films, and PET-MAD relaxed them, and then, with every mass set to 25 u, melted the middle of the stack at 5000 K, held it at 3200 K for 4.5 ps, cooled it to 1400 K in 9 ps and then to 100 K, and relaxed it. r²SCAN in our DFT code at 500 eV (PAW, Γ point, dipole correction) then relaxed it for up to 12 steps, towards 0.12 eV/Å. Atoms tagged 0 stayed where the potentials put them, and those tagged 2 moved as one body. The undoped stacks' and crystalline oxides' values were calculated beforehand in our DFT code, with the same PAW files. A threshold shift is the vacuum step of a blank, which is the same stack with a layer of HfO₂, less this stack's. The learned potential is poor for open 4f shells, so it melted Y in place of Sm, and only the DFT relaxation tells the two apart. There Sm is trivalent, with its 4f electrons held in the core, so their levels are left out of the gap.", "check_against_measurements": "This method missed its check: for six elements, differences between mean shifts were 0.32 V off, where 0.25 was allowed and predicting no change gives 0.44. That supports a large change's direction, and not its size. The other quantities are unchecked. No measured shift was compared for Ga. No measured shift was compared for Sm.", "limits": "There is no silicon channel, gate metal or fixed charge, and the layer was put at the interface by hand. The potentials have no explicit long-range electrostatics. PET-MAD's energies favour large dipoles more than r²SCAN's do, so it probably exaggerates differences between layers. The slab's free faces can set its gap. The melt's height is fixed by an assumed volume for each oxide, which the added thickness mostly repeats.", "note": "This is one small glass. Its step scatters from glass to glass by 0.6 to 1.2 V, depending on the layer, so only the mean of many is a prediction. A state's shares are as our DFT code divides it among the atoms, and another division would give other shares.", "caution": "Some of these results are doubtful; see the notes after them.", "zero_of_the_shifts": "The blank only adds HfO₂ to HfO₂, which should shift nothing, yet its vacuum step lies 0.26 ± 0.05 V from that of the stack with no layer, for an unknown cause. So the zero of these shifts is unsure by about that much, and those from the blank were mostly more negative than the measured ones. This layer's mean shift is negative from the blank and positive from the stack with no layer, so the calculation doesn't show which way it moves a threshold.", "threshold_shift_of_all_cells_V": {"mean": -0.118, "standard_error": 0.086, "cells": 127, "mean_from_the_stack_with_no_layer": 0.145}, "r2SCAN": {"vacuum_step_hafnia_less_silica_eV": -0.648, "slab_gap_eV": 3.615, "highest_filled_state_shares": {"O": 0.96, "Si": 0.0, "Hf": 0.04, "Sm": 0.0, "Ga": 0.0}, "lowest_empty_state_shares": {"O": 0.5, "Si": 0.02, "Hf": 0.2, "Sm": 0.02, "Ga": 0.25}, "threshold_shift_V": -0.086, "largest_force_left_eV_per_angstrom": 0.216, "dopants": {"Ga": {"effective_coordination_number": 3.81, "oxygen_bond_angstrom": 1.847, "share_of_its_oxygens_on_Si": 0.35, "share_of_its_oxygens_on_Hf": 0.74}, "Sm": {"effective_coordination_number": 5.61, "oxygen_bond_angstrom": 2.351, "share_of_its_oxygens_on_Si": 0.33, "share_of_its_oxygens_on_Hf": 0.75}}, "Si_O_Si_bridges": 42, "oxygens_on_one_Si": 13, "O_O_bonds": 0}, "structure_from_the_learned_potentials": {"cell_angstrom": [10.5, 10.5, 29.0], "elements": "O O Si O O O O O O O Si O O O Si Si O O Si Si O O Si Si O O Si O Si Si O Si Si Si Si Si O Si Si O Si O Si O O O O O Si O O O O O O Si O O O O O O O Si O O Si O O O O O O Hf Hf Hf O O O Hf O O O O O Hf O O O Hf Hf Hf O O O Hf O O O O O Hf O O O O O O O Hf O O O O Hf O Hf O O Hf Hf O O O Hf O O O O O Hf O Hf Hf Hf Hf O Hf O O O Hf O Hf O Sm Ga O O O Ga Ga O Ga O O Sm O O Ga Ga O O O", "tags": "10100010110100101111011010000011100011111111101011110000100000100001011122112221211122111112122221211212212122121111121221112222222111121112222111111111111111111111", "positions_angstrom": [[8.637, 8.833, 10.205], [10.096, 2.97, 6.246], [1.214, 9.771, 11.273], [10.276, 7.886, 8.369], [8.275, 9.634, 7.726], [0.673, 5.413, 7.488], [7.914, 3.171, 10.368], [6.567, 9.819, 5.581], [1.18, 6.356, 9.941], [8.566, 5.501, 13.601], [7.968, 6.648, 6.595], [8.014, 3.786, 15.941], [10.433, 0.871, 7.79], [6.603, 4.826, 8.587], [7.721, 8.881, 11.548], [10.237, 1.318, 6.236], [7.56, 0.59, 16.209], [0.133, 4.647, 15.904], [9.648, 10.243, 13.227], [1.224, 6.785, 11.516], [8.426, 7.992, 5.739], [4.5, 0.665, 10.579], [3.564, 9.682, 15.85], [3.906, 7.888, 8.145], [1.914, 5.613, 12.33], [9.047, 0.356, 5.611], [1.273, 0.52, 8.621], [5.052, 3.951, 6.765], [8.095, 9.594, 6.113], [8.754, 8.41, 8.678], [5.455, 3.264, 10.852], [4.721, 9.565, 10.814], [4.33, 2.243, 10.387], [2.573, 0.771, 6.082], [4.541, 2.48, 7.216], [5.128, 10.182, 6.246], [4.054, 9.341, 12.249], [1.616, 4.066, 16.03], [8.963, 6.183, 12.16], [7.79, 7.34, 12.082], [6.648, 4.216, 10.231], [6.292, 9.264, 10.947], [1.572, 2.123, 10.949], [3.014, 2.884, 11.29], [9.329, 5.176, 10.931], [2.347, 10.496, 7.517], [8.08, 9.884, 12.812], [4.578, 6.407, 7.996], [9.439, 3.703, 10.263], [0.15, 2.906, 11.08], [6.681, 5.247, 11.48], [10.223, 10.046, 11.739], [7.896, 7.128, 8.164], [5.435, 1.147, 6.928], [3.135, 2.264, 6.42], [9.962, 4.317, 7.208], [10.288, 7.065, 12.212], [4.354, 2.448, 8.823], [2.32, 7.533, 7.906], [6.473, 6.124, 6.238], [8.878, 5.3, 6.485], [1.109, 0.936, 5.401], [4.126, 8.613, 9.616], [0.96, 6.769, 8.381], [9.624, 3.639, 8.655], [4.681, 8.892, 7.131], [5.628, 5.337, 7.388], [1.744, 1.86, 9.366], [3.78, 10.468, 5.322], [1.826, 8.324, 11.65], [2.759, 0.368, 15.177], [1.17, 9.826, 9.664], [5.731, 5.588, 21.667], [6.986, 2.086, 23.249], [6.288, 5.753, 13.444], [8.169, 2.006, 19.585], [8.454, 5.59, 21.854], [5.732, 2.087, 21.667], [5.694, 0.337, 23.624], [2.932, 6.959, 16.59], [5.692, 7.343, 23.623], [0.284, 0.111, 16.415], [4.094, 7.614, 19.818], [10.403, 9.135, 14.104], [0.439, 3.839, 23.615], [9.57, 7.339, 22.142], [5.984, 7.864, 13.935], [6.59, 8.819, 17.904], [8.87, 3.841, 20.036], [6.626, 8.189, 15.756], [7.965, 9.075, 19.564], [6.988, 9.085, 23.249], [9.261, 6.007, 17.85], [3.206, 2.089, 21.863], [5.734, 9.084, 21.665], [9.569, 3.838, 22.141], [0.44, 0.338, 23.616], [6.849, 6.034, 15.596], [8.456, 9.088, 21.855], [3.726, 3.768, 19.942], [4.539, 1.819, 17.506], [4.318, 7.341, 22.153], [4.191, 5.504, 17.704], [8.136, 7.337, 23.672], [2.881, 3.839, 23.675], [1.295, 9.054, 19.152], [5.693, 3.841, 23.624], [4.071, 0.159, 19.892], [8.133, 3.839, 23.667], [1.731, 9.087, 23.249], [7.008, 7.334, 19.926], [0.439, 7.338, 23.616], [4.979, 7.391, 16.621], [6.924, 0.329, 19.403], [0.232, 7.405, 18.467], [8.636, 7.789, 15.731], [0.216, 0.227, 18.435], [0.482, 5.583, 21.659], [6.956, 2.466, 17.992], [1.732, 5.586, 23.247], [6.988, 5.589, 23.248], [1.82, 2.879, 14.919], [9.505, 1.904, 18.045], [9.397, 9.032, 18.076], [9.569, 0.339, 22.143], [3.204, 9.091, 21.863], [2.88, 0.339, 23.678], [3.205, 5.59, 21.861], [0.479, 2.086, 21.661], [8.135, 0.337, 23.67], [4.32, 0.339, 22.154], [9.351, 0.305, 20.03], [8.214, 5.673, 19.562], [3.474, 1.922, 19.166], [8.917, 5.619, 15.731], [4.32, 3.841, 22.152], [1.841, 0.73, 11.761], [6.077, 0.493, 17.514], [3.235, 8.291, 14.942], [0.481, 9.084, 21.661], [8.452, 2.088, 21.855], [1.733, 2.088, 23.247], [2.878, 7.339, 23.676], [5.509, 7.002, 18.564], [5.334, 4.216, 14.335], [5.846, 4.162, 16.596], [2.853, 4.832, 18.779], [1.936, 6.369, 18.456], [1.705, 1.329, 18.911], [2.11, 3.658, 17.531], [4.18, 7.972, 13.348], [8.398, 2.159, 16.594], [10.075, 1.169, 13.913], [10.158, 8.884, 15.85], [6.629, 5.293, 18.427], [5.189, 9.944, 15.873], [3.249, 4.376, 13.349], [0.864, 7.624, 16.514], [4.371, 6.212, 12.939], [3.096, 9.134, 19.462], [1.107, 1.103, 14.976], [2.622, 5.284, 15.447], [9.461, 7.336, 20.055], [3.168, 9.106, 17.354]]}, "structure_after_r2SCAN": {"cell_angstrom": [10.5, 10.5, 29.0], "elements": "O O Si O O O O O O O Si O O O Si Si O O Si Si O O Si Si O O Si O Si Si O Si Si Si Si Si O Si Si O Si O Si O O O O O Si O O O O O O Si O O O O O O O Si O O Si O O O O O O Hf Hf Hf O O O Hf O O O O O Hf O O O Hf Hf Hf O O O Hf O O O O O Hf O O O O O O O Hf O O O O Hf O Hf O O Hf Hf O O O Hf O O O O O Hf O Hf Hf Hf Hf O Hf O O O Hf O Hf O Sm Ga O O O Ga Ga O Ga O O Sm O O Ga Ga O O O", "tags": "10100010110100101111011010000011100011111111101011110000100000100001011122112221211122111112122221211212212122121111121221112222222111121112222111111111111111111111", "positions_angstrom": [[8.529, 8.814, 10.189], [10.096, 2.97, 6.246], [1.028, 9.853, 11.291], [10.276, 7.886, 8.369], [8.275, 9.634, 7.726], [0.673, 5.413, 7.488], [7.857, 3.061, 10.293], [6.567, 9.819, 5.581], [1.135, 6.402, 9.965], [8.291, 5.536, 13.468], [7.968, 6.648, 6.595], [7.645, 3.773, 15.739], [10.433, 0.871, 7.79], [6.603, 4.826, 8.587], [7.51, 8.904, 11.452], [10.237, 1.318, 6.236], [7.109, 0.537, 16.026], [-0.194, 4.591, 15.83], [9.394, 10.369, 13.056], [0.843, 6.867, 11.517], [8.426, 7.992, 5.739], [4.383, 0.761, 10.633], [3.174, 9.571, 15.621], [3.906, 7.888, 8.145], [1.489, 5.811, 12.508], [9.047, 0.356, 5.611], [1.273, 0.52, 8.621], [5.052, 3.951, 6.765], [8.095, 9.594, 6.113], [8.754, 8.41, 8.678], [5.378, 3.4, 10.838], [4.579, 9.643, 10.765], [4.273, 2.328, 10.39], [2.573, 0.771, 6.082], [4.541, 2.48, 7.216], [5.128, 10.182, 6.246], [3.866, 9.344, 12.15], [1.273, 3.977, 15.97], [8.514, 6.103, 11.915], [7.388, 7.383, 11.995], [6.661, 4.179, 10.17], [6.159, 9.418, 10.785], [1.517, 2.103, 10.927], [2.923, 2.938, 11.241], [9.307, 5.082, 10.863], [2.347, 10.496, 7.517], [7.867, 9.916, 12.691], [4.578, 6.407, 7.996], [9.388, 3.618, 10.239], [0.086, 2.84, 11.067], [6.887, 5.238, 11.392], [10.026, 10.337, 11.57], [7.896, 7.128, 8.164], [5.435, 1.147, 6.928], [3.135, 2.264, 6.42], [9.962, 4.317, 7.208], [9.798, 7.14, 11.91], [4.354, 2.448, 8.823], [2.32, 7.533, 7.906], [6.473, 6.124, 6.238], [8.878, 5.3, 6.485], [1.109, 0.936, 5.401], [4.02, 8.663, 9.582], [0.96, 6.769, 8.381], [9.624, 3.639, 8.655], [4.681, 8.892, 7.131], [5.628, 5.337, 7.388], [1.74, 1.865, 9.351], [3.78, 10.468, 5.322], [1.49, 8.385, 11.763], [2.376, 0.248, 14.937], [1.155, 9.844, 9.683], [5.224, 5.569, 21.457], [6.478, 2.067, 23.038], [6.036, 5.825, 13.358], [7.703, 1.986, 19.356], [7.947, 5.571, 21.644], [5.224, 2.068, 21.456], [5.186, 0.318, 23.413], [2.524, 6.912, 16.465], [5.185, 7.324, 23.413], [-0.092, 0.033, 16.24], [3.605, 7.606, 19.645], [10.231, 9.249, 13.854], [-0.068, 3.82, 23.405], [9.063, 7.32, 21.931], [5.582, 7.841, 13.823], [6.144, 8.789, 17.733], [8.388, 3.817, 19.818], [6.262, 8.187, 15.619], [7.503, 9.067, 19.383], [6.481, 9.066, 23.038], [8.808, 6.0, 17.65], [2.699, 2.07, 21.653], [5.227, 9.065, 21.455], [9.061, 3.82, 21.93], [-0.068, 0.319, 23.406], [6.552, 6.048, 15.418], [7.948, 9.069, 21.645], [3.311, 3.731, 19.779], [4.065, 1.764, 17.293], [3.811, 7.322, 21.943], [3.711, 5.551, 17.674], [7.628, 7.318, 23.461], [2.373, 3.82, 23.465], [0.849, 9.036, 18.92], [5.185, 3.822, 23.414], [3.57, 0.173, 19.663], [7.626, 3.82, 23.457], [1.223, 9.068, 23.038], [6.563, 7.32, 19.771], [-0.069, 7.319, 23.406], [4.624, 7.255, 16.422], [6.449, 0.318, 19.2], [-0.247, 7.409, 18.246], [8.295, 7.814, 15.477], [-0.269, 0.192, 18.241], [-0.026, 5.564, 21.449], [6.494, 2.434, 17.756], [1.225, 5.567, 23.037], [6.48, 5.57, 23.038], [1.481, 2.788, 14.883], [9.035, 1.86, 17.814], [8.916, 9.017, 17.902], [9.062, 0.32, 21.932], [2.696, 9.072, 21.652], [2.372, 0.32, 23.468], [2.697, 5.571, 21.651], [-0.029, 2.068, 21.451], [7.628, 0.318, 23.46], [3.812, 0.32, 21.944], [8.867, 0.294, 19.83], [7.776, 5.665, 19.368], [2.952, 1.942, 18.921], [8.603, 5.582, 15.554], [3.813, 3.822, 21.941], [1.764, 0.755, 11.801], [5.609, 0.465, 17.322], [2.864, 8.162, 14.737], [-0.027, 9.065, 21.45], [7.944, 2.069, 21.644], [1.225, 2.069, 23.037], [2.371, 7.32, 23.466], [5.063, 7.009, 18.422], [5.031, 4.284, 14.157], [5.375, 4.154, 16.453], [2.384, 4.864, 18.739], [1.42, 6.323, 18.298], [1.19, 1.297, 18.769], [1.763, 3.583, 17.484], [3.799, 7.874, 13.127], [7.955, 2.116, 16.343], [9.695, 1.256, 13.851], [9.836, 8.841, 15.548], [6.191, 5.311, 18.251], [4.788, 9.86, 15.676], [2.926, 4.393, 13.23], [0.458, 7.567, 16.295], [4.178, 6.174, 12.554], [2.624, 9.129, 19.3], [0.752, 1.054, 14.866], [2.311, 5.17, 15.406], [9.014, 7.314, 19.85], [2.786, 9.013, 17.136]]}, "notes_on_the_results": {"known_limit": "Where our DFT code holds a lanthanide's 4f shell in the core, it uses pslibrary's PAW files with an added f projector. That projector was set by agreement with VASP, so a repeat in VASP isn't wholly independent. "}, "run_times": ["melt and quench of 2 cells with the learned potential PET-MAD, 64 runs (164 atoms): 2,119 to 5,181 s each on 4 vCPUs (AMD EPYC, Intel Xeon).", "r²SCAN relaxation in our DFT code, 128 runs (164 atoms): 123 to 855 s each on 16 vCPUs (AMD EPYC, Intel Xeon).", "HSE06 single point in our DFT code, 4 runs (164 atoms): 440 to 937 s each on 16 vCPUs (AMD EPYC, Intel Xeon)."]}